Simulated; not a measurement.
{"formula": "C16H16CdO10S", "space_group": "C2", "property": "effective masses", "method": {"name": "r²SCAN+rVV10 without spin–orbit coupling or phonons, as the bare bands' conductivity masses, averaged over each edge's carriers at 300 K", "program": "The DFT code and BoltzTraP2 26.3.1"}, "notes": ["A carrier's mass is the harmonic mean over directions.", "The distance to the next band is the least at one k-point, among the states within 0.1 eV of the edge.", "Values are capped at 50 mₑ. A heavier mass is only rough, and the interpolation's noise can make it far too light.", "Coordinates of k are in the reciprocal axes of the conventional cell.", "The remaining notes are on the crystal's structure and ground state.", "The gap in r²SCAN+rVV10 is typically 20 to 30% too narrow, by our tests."], "caution": "Some of these results are doubtful; see the notes after them.", "values": {"electron_mass_mₑ": 12, "electron_masses_by_direction_mₑ": {"along b": 7.0, "at 15° from the normal to the ab plane": 16, "at 15° from a": 26}, "electron_density_of_states_mass_mₑ": 11, "effective_density_of_conduction_states_at_300_K_per_cm3": 9.3e+20, "conduction_bottom_at": "near k = (0, 0.46, 0)", "distance_to_the_next_conduction_band_eV": 0.12, "hole_mass_mₑ": 12, "hole_masses_by_direction_mₑ": {"along b": 4.0, "at 8° from the normal to the bc plane": "over 50", "at 8° from c": "over 50"}, "hole_density_of_states_mass_mₑ": 12, "effective_density_of_valence_states_at_300_K_per_cm3": 1e+21, "valence_top_at": "near k = (0, 0.46, 0)", "distance_to_the_next_valence_band_eV": 0.5}, "structure": {"cell": {"a": 11.916, "b": 5.271, "c": 14.355, "beta": 111.28}, "sites": [["Cd", "2a", 0, -0.0322, 0], ["H", "4c", 0.0182, 0.5575, 0.8891], ["H", "4c", 0.0594, 0.593, 0.3642], ["H", "4c", 0.0604, 0.2828, 0.7586], ["H", "4c", 0.1528, 0.6731, 0.9273], ["H", "4c", 0.1275, 0.9809, 0.3099], ["H", "4c", 0.1662, 0.922, 0.7832], ["H", "4c", 0.2121, 0.106, 0.8942], ["H", "4c", 0.25, 0.791, 0.5644], ["C", "4c", 0.0355, 0.5706, 0.6484], ["C", "4c", 0.0887, 0.7137, 0.5942], ["C", "4c", 0.1034, 0.3941, 0.7177], ["C", "4c", 0.1676, 0.3091, 0.1079], ["C", "4c", 0.2101, 0.6825, 0.6085], ["C", "4c", 0.2248, 0.3619, 0.7315], ["C", "4c", 0.2218, 1.0086, 0.322], ["C", "4c", 0.2437, 0.0139, 0.8398], ["O", "4c", 0.0655, 0.2975, 0.1151], ["O", "4c", 0.0666, 0.7128, 0.9105], ["O", "4c", 0.0809, 0.0595, 0.4639], ["O", "4c", 0.2003, 0.1497, 0.057], ["O", "4c", 0.2013, 0.6906, 0.2043], ["S", "2b", 0, 0.922, 0.5]], "relaxed_in": "r²SCAN+rVV10", "starting_structure": "a measured one from the Crystallography Open Database"}, "ground_state": {"method": "r²SCAN+rVV10", "program": "dft", "energy_above_hull_meV_per_atom": 216, "magnetic_order": "none"}, "notes_on_the_results": {"notes": ["Holes, whose edge lies at a point near k = (0, 0.46, 0): 3.99 mₑ along b, 580 at 8° from the normal to the bc plane and 1500 at 8° from c, with a harmonic mean of 11.9. Their density-of-states mass, with all bands and valleys, is 11.9 mₑ. At the edge's own wavevector, the next band lies 0.52 eV lower. Among the states within 0.1 eV of the edge, that vertical distance falls to about 0.50 eV.", "The remaining notes are on the crystal's structure and ground state.", "Its volume ends 5% smaller than in the measured structure from which it began. The calculation leaves out thermal and zero-point expansion."], "on_the_method": {"known_error": "We have no test on bands as narrow as its electrons' and holes', whose masses depend strongly on the functional, and whose real carriers often hop as small polarons."}}, "run_times": {"this_property": ["r²SCAN+rVV10 single point with band energies, 5 runs (44 atoms, 30 k-points): from 12 s (bands at 1 k-point) to 1.8 min (bands at 320 k-points) on 16 vCPUs (AMD EPYC), summing to 4.9 min.", "BoltzTraP2, band interpolation and Boltzmann transport (44 atoms, 4 bands, 208 irreducible k-points): 3 s on 4 vCPUs (Intel Xeon).", "Together these used 79 vCPU-minutes."]}}